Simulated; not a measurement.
{"formula": "Rb2TiF6", "space_group": "P6_3mc", "property": "Seebeck coefficient against doping and temperature", "of": {"carriers": "electrons"}, "method": {"name": "Boltzmann equation at a constant relaxation time, on HSE06's bands with spin–orbit coupling", "program": "The DFT code and BoltzTraP2 26.3.1", "known_error": "In our only tests with gaps over 1 eV in r²SCAN, on three oxides and TiCoSb, whose gaps reach 2.2 eV, it fell short of all 14 measured coefficients, typically by a third. Our tests had bands that were fitted to HSE06's levels at fewer k-points. Our checks add no k-points between the lines that a note describes, so a value can occasionally be off by several times what they show, above all where many bands cross near an edge, as in a supercell."}, "notes": ["Each mass is that of one parabolic band with as many electrons and the same conductivity or Seebeck coefficient.", "The values without an axis are for grains of all orientations side by side.", "While one sign of carrier conducts, the coefficient depends on how the relaxation time changes with energy, and not on its length. The second set of values has scattering in proportion to the density of states, which in doped crystals missed measurements by more, nearly always falling short, and sometimes had the wrong sign.", "Doping only moves the Fermi level in the static crystal's bands, which is crude at 10²¹ per cm³. Phonon drag and polarons are left out, and whether the crystal can be so doped or so heated isn't calculated.", "The remaining notes are on the crystal's structure and ground state.", "The gap of a halide in r²SCAN is typically 25 to 35% too narrow, by our tests."], "caution": "Some of these results are doubtful; see the notes after them.", "structure": {"cell": {"a": 5.999, "c": 9.617}, "sites": [["Rb", "2a", 0, 0, 0], ["Rb", "2b", "1/3", "2/3", 0.2256], ["Ti", "2b", "1/3", "2/3", 0.8399], ["F", "6c", 0.1818, 0.8182, 0.7347], ["F", "6c", 0.4787, 0.5213, 0.9556]], "relaxed_in": "r²SCAN", "starting_structure": "a calculated one from the Materials Cloud three-dimensional crystals database, as copied in the data set Massive Atomic Diversity"}, "values": {"net_doping_per_cm3": [1e+18, 1e+19, 1e+20, 1e+21], "seebeck_coefficient_microvolt_per_K": {"300 K": [-899, -701, -502, -302], "600 K": [-912, -713, -515, -314], "900 K": [-914, -715, -517, -316]}, "seebeck_coefficient_with_scattering_by_density_of_states_microvolt_per_K": {"300 K": [-912, -714, -515, -315], "600 K": [-917, -719, -520, -320], "900 K": [-917, -719, -520, -320]}, "seebeck_coefficient_by_axis_microvolt_per_K": {"a": {"300 K": [-899, -700, -502, -302], "600 K": [-911, -713, -514, -314], "900 K": [-913, -715, -516, -316]}, "c": {"300 K": [-903, -704, -506, -307], "600 K": [-917, -719, -520, -320], "900 K": [null, null, null, null]}}, "conductivity_over_relaxation_time_1e18_per_ohm_m_s": {"300 K": [0.00035, 0.0035, 0.035, 0.34], "600 K": [0.0002, 0.002, 0.02, 0.2], "900 K": [0.00014, 0.0014, 0.014, 0.14]}, "conductivity_over_relaxation_time_by_axis_1e18_per_ohm_m_s": {"a": {"300 K": [0.00049, 0.0049, 0.049, 0.48], "600 K": [0.00029, 0.0029, 0.029, 0.28], "900 K": [0.0002, 0.002, 0.02, 0.2]}, "c": {"300 K": [6.4e-05, 0.00064, 0.0064, 0.063], "600 K": [3.9e-05, 0.00039, 0.0039, 0.039], "900 K": [null, null, null, null]}}, "fermi_level_above_the_conduction_band_bottom_eV": {"300 K": [-0.24, -0.18, -0.12, -0.06], "600 K": [-0.51, -0.39, -0.27, -0.15], "900 K": [-0.78, -0.6, -0.42, -0.24]}, "conductivity_mass_in_electron_masses": {"300 K": [81, 81, 81, 83], "600 K": [140, 140, 140, 140], "900 K": [200, 200, 200, 200]}, "seebeck_mass_in_electron_masses": {"300 K": [23, 23, 23, 22], "600 K": [13, 13, 13, 12], "900 K": [8.6, 8.6, 8.6, 8.3]}, "highest_power_factor_over_relaxation_time_1e10_W_per_m_K2_s": {"300 K": 3.1, "600 K": 2.0, "900 K": 1.4}, "doping_at_that_power_factor_per_cm3": {"300 K": 1e+21, "600 K": 1e+21, "900 K": 1e+21}, "seebeck_coefficient_at_that_power_factor_microvolt_per_K": {"300 K": -302, "600 K": -314, "900 K": -316}, "gap_of_these_bands_eV": 7.25}, "ground_state": {"method": "r²SCAN", "program": "dft", "energy_above_hull_meV_per_atom": 8, "magnetic_order": "none"}, "notes_on_the_results": {"notes": ["The electrons are so heavy that they may hop rather than move in bands, which the calculation assumes.", "HSE06's levels were calculated at every k-point. A rough fit to them, from r²SCAN's bands, served only to choose the first of those k-points.", "The bands have a gap of 7.25 eV, against a gap of 5.58 eV in r²SCAN with spin–orbit coupling.", "Within 0.3 eV of their bottom, the conduction bands have minima at L (one valley, shared by 2 bands), at A (one valley, shared by 2 bands, 0.01 eV higher), at Γ (one valley, 0.04 eV higher) and at A (one valley, 0.05 eV higher). Valleys with a barrier of under 15 meV between them count as one. Where two bands cross, the interpolation can make the crossing look like a valley.", "The sums count the calculated bands' states within 1.2 eV of the band edges, with BoltzTraP2's limit on the Fermi function's argument (fd._FD_XMAX) set to 60. For the second set, our script finds the mean squared velocity at each energy in bins of 0.005 meV, on up to eight randomly shifted k-meshes.", "BoltzTraP2 interpolated the bands from 72 k-points that symmetry leaves distinct, and misses further points near the edges by about 1 meV. The crystal's lattice planes lie up to 9.6 Å apart, so each k-point near a band edge was put on a line of 16 across the zone, at right angles to those planes. As a check, the sums were repeated with lines of half as many, and with a Fourier series that is smoother from one line to the next, each time with other random shifts. That changes the given tables of Seebeck coefficients and conductivities by 5% or less, with a coefficient's size taken as at least 86 μV/K and at most 500. Any that it changes by over 5%, or doesn't give, is null, as is an axis's coefficient wherever its conductivity is. So is any mass or power factor that rests on one, or itself changes by over 10%, or whose best doping isn't settled.", "The highest power factor is sought among the dopings of 10¹⁷ to 10²¹ per cm³ that give the coefficient the carriers' own sign, and leave the Fermi level within 0.5 eV of the gap. At 300, 600 and 900 K it is still rising at one of those limits.", "The remaining notes are on the crystal's structure and ground state.", "The crystal lies 8 meV per atom above another structure of this formula, one built by analogy with a form of Rb₂HfF₆, in space group P-3m1."]}, "run_times": {"this_property": ["r²SCAN+SOC single point with band energies, 3 runs (18 atoms, 48 k-points): from 10 s (bands at 6 k-points) to 21 s (bands at 36 k-points) on 16 vCPUs (AMD EPYC), summing to 45 s.", "Gaussian-process model of a hybrid's correction to the bands, 3 runs: 1 to 2 s each on 4 vCPUs (AMD EPYC), summing to 5 s.", "HSE06+SOC single point with band energies, 3 runs (18 atoms, 18 k-points, light settings): from 85 s to 2.4 min (both of those: bands at 9 k-points) on 32 vCPUs (AMD EPYC), summing to 5.3 min.", "HSE06+SOC single point with band energies, 2 runs (18 atoms, 18 k-points, light settings): 8.8 min (bands at 48 k-points) and 12 min (bands at 56 k-points) on 32 vCPUs (Intel Xeon).", "BoltzTraP2, band interpolation and Boltzmann transport, 3 runs (18 atoms, 48 bands): from 95 s (40 irreducible k-points) to 1.7 min (72 irreducible k-points) on 4 vCPUs (AMD EPYC), summing to 4.9 min.", "BoltzTraP2, band interpolation and search for valleys (18 atoms, 48 bands, 24 irreducible k-points): 7 s on 4 vCPUs (AMD EPYC).", "Together these used 14 vCPU-hours."]}}